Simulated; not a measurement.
{"formula": "La2PdPtAu", "space_group": "P2_1/m", "property": "Bader charges", "method": {"name": "r²SCAN, with Bader's analysis of the density", "program": "our DFT code", "known_error": "In our tests on over 100 crystals, our DFT code's and VASP's mean charges of an element differed by 0.01 e in the median, and by about 0.3 e at most, in perchlorates, where our DFT code's match a calculation with all the electrons."}, "notes": ["Sites are numbered by element in the order of the structure's list, and are given only where an element's atoms differ by 0.05 e or more.", "A Bader charge is not an oxidation state: in a salt it's usually smaller, and in an alloy it also counts how the atoms share the space.", "Our own script averages the atoms' charges, and gives any maximum of the density on a bond between two like atoms of a non-metal or metalloid to those atoms.", "Electrons between the atoms, as in an electride, count as an atom's unless the density has a maximum there.", "The values leave out spin–orbit coupling."], "values": {"mean_charges_e": {"La": 1.52, "Pd": -0.59, "Pt": -1.26, "Au": -1.18}, "charges_of_unlike_sites_e": {"La1": 1.55, "La2": 1.49}, "mean_basin_volumes_Å3": {"La": 22.4, "Pd": 20.9, "Pt": 25.4, "Au": 29.7}}, "structure": {"cell": {"a": 7.399, "b": 4.539, "c": 7.544, "beta": 107.71}, "sites": [["La", "2e", 0.1567, 0.25, 0.3575], ["La", "2e", 0.2949, 0.25, 0.9401], ["Pd", "2e", 0.5406, 0.25, 0.6462], ["Pt", "2e", 0.8837, 0.25, 0.9212], ["Au", "2e", 0.6897, 0.25, 0.3365]], "relaxed_in": "r²SCAN", "starting_structure": "a calculated one from the Alexandria database"}, "ground_state": {"method": "r²SCAN", "program": "our DFT code", "energy_above_hull_meV_per_atom": 99, "magnetic_order": "none"}, "run_times": {"this_property": ["Our DFT code, r²SCAN single point with Bader charges (10 atoms, 378 k-points): 32 s on 16 vCPUs (Intel Xeon)."]}}